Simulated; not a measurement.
{"formula": "Hg3SnTe2Cl6", "space_group": "C2/m", "property": "relaxed structure and formation energy", "method": {"name": "r²SCAN+rVV10", "program": "dft"}, "notes": ["A learned potential took the relaxation's first steps, and DFT finished it. No distortion of lower symmetry was looked for, except any that an order of spins or orbitals brings, so the crystal may be unstable against one.", "The values with spin–orbit coupling rest on a further run, with no atom moved. All the others leave it out.", "The hull is built from a list of measured and predicted phases of these elements, in the same method. Most of those were relaxed by a learned potential and then loosely by DFT, which in a few left the potential's cell as it was.", "A label such as Hg1 counts that element's sites, in the structure's order.", "Our list of phases has no other structure of this formula, so none was compared.", "The gap of a halide in r²SCAN+rVV10 is typically 25 to 35% too narrow, by our tests."], "values": {"formation_energy_eV_per_atom": -0.818, "energy_above_hull_meV_per_atom": 0, "cohesive_energy_eV_per_atom": 2.37, "band_gap_eV": 2.14, "gap_is_direct": false, "least_direct_gap_eV": 2.4, "density_g_per_cm3": 5.62, "volume_Å3_per_atom": 29.25, "magnetic_order": "none", "formation_energy_with_spin_orbit_eV_per_atom": -0.813, "band_gap_with_spin_orbit_eV": 2.14, "least_direct_gap_with_spin_orbit_eV": 2.33, "dimensions_of_bonding": 3, "is_polar": false, "nearest_neighbours_Å": {"Sn–Cl": 2.45, "Hg–Te": 2.7}, "neighbours": {"Hg1": "2 Te at 2.72 Å (180° apart)", "Hg2": "2 Te at 2.70 Å (180° apart) and 4 Cl (2 at 3.09 and 2 at 3.18 Å)", "Sn": "6 Cl (4 at 2.45 and 2 at 2.46 Å) [SnCl₆ octahedron]", "Te": "3 Hg (2 at 2.70 and 1 at 2.72 Å)", "Cl1": "1 Sn at 2.46 Å and 2 Hg at 3.09 Å", "Cl2": "1 Sn at 2.45 Å and 1 Hg at 3.18 Å (Sn–Cl–Hg 99°)"}, "shortest_distances_of_other_pairs_Å": {"Hg–Hg": 3.81}, "lowest_mixture_of_other_formulas": [{"formula": "Hg3Te2Cl2", "space_group": "I2_13", "share_of_atoms": 0.583, "formation_energy_eV_per_atom": -0.55, "structure_is_from": "the Materials Project"}, {"formula": "SnCl4", "space_group": "P2_1/c", "share_of_atoms": 0.417, "formation_energy_eV_per_atom": -1.183, "structure_is_from": "the Materials Project"}], "energy_above_that_mixture_meV_per_atom": -4}, "structure": {"cell": {"a": 16.414, "b": 7.616, "c": 6.308, "beta": 117.09}, "sites": [["Hg", "2a", 0, 0, 0], ["Hg", "4e", 0.25, 0.25, 0], ["Sn", "2d", 0, 0.5, 0.5], ["Te", "4i", 0.1857, 0, 0.1879], ["Cl", "4i", 0.4079, 0, 0.0651], ["Cl", "8j", 0.0956, 0.2677, 0.4629]], "relaxed_in": "r²SCAN+rVV10", "before_relaxation": {"source": "a calculated one from the Alexandria database", "space_group": "C2/m", "cell": {"a": 16.08, "b": 7.772, "c": 6.844, "beta": 114}, "sites": [["Hg", "2a", 0, 0, 0], ["Hg", "4e", 0.25, 0.25, 0], ["Sn", "2d", 0, 0.5, 0.5], ["Te", "4i", 0.1866, 0, 0.1864], ["Cl", "4i", 0.4165, 0, 0.1038], ["Cl", "8j", 0.102, 0.2717, 0.4724]]}}, "notes_on_the_results": {"notes": ["Through its 2 Te, Hg1 shares corners with 4 Hg (Hg–Te–Hg 113°). Through its 2 Te and 4 Cl, Hg2 shares edges with 2 Hg and 2 Sn, and corners with 2 Hg (Hg–Te–Hg 113°). Through its 6 Cl, Sn shares edges with 4 Hg.", "The formation energy is relative to solid Hg, grey Sn, trigonal Te and Cl₂ molecules.", "No moments survive from a start with parallel spins.", "The band gap is indirect, from a point near k = (0, 0.61, 0) to Γ. The least direct gap lies at Γ. Here k is in the reciprocal axes of the conventional cell."], "on_the_method": {"known_error": "On compounds with a large volume per atom in our tests, it missed measured formation enthalpies by 0.06 eV per atom and volumes by 1.7% on average. Its competing phases and elements may have used any of our builds. Put on one zero, their energies agreed within 0.13 meV per atom in nine of ten, but about one magnetic run in fifty ended in another state."}}, "run_times": {"relaxation_and_ground_state": ["The learned potential PET-MAD, first guess at the structure, which DFT may not use (12 atoms): 13 s on 4 vCPUs (AMD EPYC).", "r²SCAN+rVV10 single point, 2 runs (12 atoms): 11 s (24 k-points) and 27 s (30 k-points, spin-polarised) on 4 vCPUs (Intel Xeon).", "r²SCAN+rVV10 relaxation, 2 runs (12 atoms): 9 s (120 k-points, 2 steps) and 12 s (30 k-points, 7 steps) on 16 vCPUs (Intel Xeon).", "r²SCAN+rVV10 single point with band energies (12 atoms, 30 k-points, bands at 79 k-points): 18 s on 16 vCPUs (Intel Xeon).", "r²SCAN+rVV10 single point with band energies (12 atoms, 30 k-points, bands at 14 k-points): 25 s on 4 vCPUs (Intel Xeon).", "r²SCAN+rVV10+SOC single point with band energies (12 atoms, 24 k-points, bands at 13 k-points): 17 s on 16 vCPUs (Intel Xeon).", "Together these used 20 vCPU-minutes."]}}